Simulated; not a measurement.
{"formula": "DyNbO4", "space_group": "I4_1/a", "property": "point defect", "of": {"defect": "interstitial H"}, "method": {"name": "r²SCAN supercell at one k-point, searched from several starting structures in PBEsol, corrected for its size, and set against HSE06's band edges", "program": "VASP 6.6.1, with our DFT code for the band edges and the permittivity, and pydefect 0.10.1 for the correction", "known_error": "Hydrogen's levels were 0.07 eV from measured ones on average in eight semiconductors, though in wide gaps it came out deep where a shallow state is also seen; formation energies were 0.5 eV off for Schottky and Frenkel pairs, nearly all in halides, and a like calculation of neutral oxygen vacancies was 0.8 eV off."}, "notes": ["Charges from +1 to −1 were calculated, in a supercell of 60 atoms whose images lie 9.9 Å apart. There, at one mean-value k-point, away from Γ, VASP relaxed ten defect structures with PBEsol, and then, with r²SCAN, the best at each charge that the defect held. A relaxation stops, often at its first step in the second functional, once it is predicted to gain under 4 meV more in the first or 8 meV in the second, and that gain is counted. One that runs out of steps may have up to 50 meV left. The size correction (after Kumagai and Oba) uses a static permittivity of 14 to 21 by axis.", "Aligned by the mean electrostatic potential, HSE06's valence-band top lies 0.70 eV below r²SCAN's, and its conduction-band bottom 0.45 eV above r²SCAN's, whose gap is 4.31 eV with the supercell's settings. The 4f electrons of Dy are held in the core, so any band edge, level or trapping that they would bring is left out. Unless it is said below, a deep level stays put while those edges move, so its depth changes by that edge's shift.", "Only its likeliest places were calculated, so a lower one may have been missed. Only the nearest neighbours are listed, so longer bonds may be left out. In such a compound of Nb, HSE06's gap may be too wide as well as too narrow, and the levels' depths err with it. The edges' error also passes into the formation energies of charged states, and of those with a shallow or localised carrier.", "The remaining notes are on the crystal's structure and ground state.", "Dy is calculated as trivalent, with its 4f electrons held in the core, so their moment and levels are left out. Its PAW file is pslibrary's, regenerated with an added f projector that was set by agreement with VASP.", "The gap in r²SCAN is usually too narrow, but the 4f levels that are left out, above all Pr's and Tb's, can really lie inside a wide gap, and make the real one narrower still."], "caution": "Some of these results are doubtful; see the notes after them.", "structure": {"origin_choice": 2, "cell": {"a": 5.191, "c": 10.965}, "sites": [["Dy", "4a", 0, 0.25, 0.125], ["Nb", "4b", 0, 0.25, 0.625], ["O", "16f", 0.1778, 0.0003, 0.2852]], "relaxed_in": "r²SCAN", "starting_structure": "a calculated one from the Materials Project"}, "values": {"host_band_gap_eV": 5.46, "stable_charges": [1, -1], "transition_levels": [{"charges": "+1/-1", "above_valence_band_eV": 4.04, "below_conduction_band_eV": 1.42}], "formation_energy_with_fermi_level_at_valence_band_top_eV": {"+1": -1.79, "0": 2.52, "-1": 6.28}, "formation_energy_with_fermi_level_in_mid_gap_eV": 0.94, "growth_for_these_energies": {"favours_the_defect": "most", "chemical_potentials_from_elements_at_0_K_eV": {"H": -0.71}, "in_equilibrium_with": ["H₂ gas at 1000 K and 1 bar"]}, "capture_of_a_carrier": {"charge_before": -1, "captures": "hole", "zero_phonon_line_eV": 3.76, "relaxation_energy_eV": 2.41, "mean_phonon_energy_meV": null, "huang_rhys_factor": null, "classical_barrier_to_nonradiative_capture_eV": null, "emission_peak_if_radiative_eV": 1.35, "emission_width_at_300_K_eV": 0.92}}, "ground_state": {"method": "r²SCAN", "program": "our DFT code", "energy_above_hull_meV_per_atom": 0, "magnetic_order_without_4f_moments": "none"}, "notes_on_the_results": {"notes": ["The level (+1/−1) takes more than one electron at once (negative U), and there the charge 0 lies 0.28 eV higher.", "At a charge of +1, it has 1 O at 1.00 Å. At a charge of −1, it has 1 Nb at 1.85 Å, 2 O at 2.14 to 2.17 Å and 1 Dy at 2.35 Å.", "At a charge of −1 the defect can capture a hole from the valence-band top, which frees 3.76 eV. The atoms then rearrange, by 8.9 amu^½ Å in mass-weighted distance, and give 2.41 eV to phonons, so the emission peaks at 1.35 eV. Of that relaxation, 0.35 eV is the correction for the cell's size, mostly for the ions' polarisation beyond it. The motion and its forces are only those within the cell. An atom moves by 1.5 Å or more, so that distance is too long if a like site lies nearer. By the forces that set off that motion, the phonons' mean energy is 44 meV, and so the Huang–Rhys factor is 55. That makes the band 0.77 eV wide at half its height in the cold, and 0.92 eV at 300 K. The two states' parabolas cross 0.19 eV up, which is the classical barrier to capture without light. Any error in HSE06's gap passes into these energies. This capture is at the level (0/−1), 3.76 eV above the valence-band top and 1.70 eV below the conduction-band bottom. That isn't among the levels above, since the state at a charge of 0 misses being stable by 0.28 eV where it comes nearest. In that state, with one unpaired electron and 84% of the atoms' spin on one Nb, it has 1 O at 0.99 Å. One pair of parabolas doesn't describe so long a move, so the phonons' energy, the Huang–Rhys factor and the barrier can't be trusted. The hole is taken from its band's edge, though by this method it first traps itself in this crystal, by 0.39 eV, which would lower the zero-phonon line by as much. In our tests in GaN, this method's emission peaks were 0.15 to 0.9 eV too low.", "H₂ is taken as no richer than at 1000 K and 1 bar, and all else is at 0 K. Steam and hydrogen's other gaseous compounds are counted only as solids at 0 K, so in a crystal that hydrogen reduces easily the true formation energy is higher. With the Fermi level less than 1.79 eV above the valence-band top its energy is below zero, so it would form until it had pushed the Fermi level back.", "Another form of this crystal is 3 meV per atom lower, so this one may be unstable to a distortion that this supercell can't hold."]}, "run_times": {"this_property": ["Our DFT code, r²SCAN single point (12 atoms, 75 k-points): 5 s on 4 vCPUs (Intel Xeon).", "Our DFT code, HSE06 single point with band energies (12 atoms, 32 k-points, bands at 3 k-points): 28 s on 16 vCPUs (AMD EPYC).", "Our DFT code, r²SCAN single point with band energies (12 atoms, 128 k-points, bands at 4 k-points): 5 s on 4 vCPUs (Intel Xeon).", "Our DFT code, r²SCAN DFPT Γ-point phonons, permittivity and Born charges with their ground state (12 atoms, 75 k-points): 5.8 min on 4 vCPUs (Intel Xeon 6975P-C).", "pydefect, finite-size charge corrections, 11 runs: 2 to 3 s each on 4 vCPUs (AMD EPYC), summing to 23 s.", "Its runs, timed or not, include those on the perfect crystal, and any on an element, but not those behind its hull of competing phases."]}}